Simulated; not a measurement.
{"formula": "Au2SbAs", "space_group": "R-3m", "property": "electric field gradients and quadrupole couplings", "method": {"name": "r²SCAN", "program": "dft", "known_error": "These runs use's own PAW data, which differ from the ground state's."}, "notes": ["The gradients are for atoms at rest. Vzz is the tensor's principal value of largest size. A coupling is the size of eQVzz/h, for the isotope's tabulated quadrupole moment Q (Stone, IAEA, INDC(NDS)-0833, 2021).", "Spin–orbit coupling is left out, which can move the gradients at and beside Au and Sb. In our tests it moved some heavy elements' by next to nothing, and Bi's in Bi₂Se₃ by over half."], "caution": "Some of these results are doubtful; see the notes after them.", "values": {"sites": {"Au": {"Vzz_1e21_V_per_m2": 1.63, "asymmetry": 0.09, "Vzz_axis": "along c", "isotope": "197Au", "quadrupole_coupling_size_MHz": 21.5, "highest_NQR_line_MHz": 10.8}, "Sb": {"Vzz_1e21_V_per_m2": null}, "As": {"Vzz_1e21_V_per_m2": 1.05, "asymmetry": 0.01, "isotope": "75As", "quadrupole_coupling_size_MHz": 7.88, "highest_NQR_line_MHz": 3.94}}}, "structure": {"cell": {"a": 3.946, "c": 18.901}, "sites": [["Au", "6c", 0, 0, 0.2434], ["Sb", "3a", 0, 0, 0], ["As", "3b", 0, 0, 0.5]], "relaxed_in": "r²SCAN", "starting_structure": "a calculated one from the Alexandria database"}, "ground_state": {"method": "r²SCAN", "program": "dft", "energy_above_hull_meV_per_atom": 113, "magnetic_order": "none"}, "notes_on_the_results": {"notes": ["In 10²¹ V/m², Vzz comes out as +0.16 (asymmetry 0.42) at Sb. That isn't given as a value, since it changes much with the k-points.", "At Au, a coarser mesh of k-points changes the gradient by 10%.", "By Löwdin's projections in the DFT code, Au's d orbitals hold 9.58 electrons, and dxy + dx²−y² − (dxz + dyz)/2 − dz² is 0.00, with z along the axis of Vzz. These counts move charge from anions to cations, so they compare only between sites with like neighbours, and to about 0.03 electron. A positive imbalance makes Vzz more positive, but uneven p orbitals, which aren't counted, often outweigh it.", "The gradient at Au is less sure than the known error says. Those of linear gold(I) were 11 to 38% too small, and those of square-planar gold(III) up to 1.9 mm/s off, most of all where the measured one is near zero.", "At As, a coarser mesh of k-points may change the gradient by up to a quarter, or by 0.04 × 10²¹ V/m² where it is small.", "The remaining notes are on the crystal's structure and ground state.", "The crystal's relaxation began in space group C2/m with 4 atoms in the primitive cell, and ended within 0.03 Å of the higher symmetry of space group R-3m."]}, "run_times": {"this_property": ["r²SCAN single point with electric field gradients (4 atoms, 11,760 k-points): 96 s on 16 vCPUs (Intel Xeon).", "r²SCAN single point with electric field gradients on a coarser k-mesh as a check (4 atoms, 4,851 k-points): 95 s on 4 vCPUs (Intel Xeon).", "r²SCAN single point (4 atoms, 2,601 k-points): 15 s on 16 vCPUs (AMD EPYC).", "Together these used 36 vCPU-minutes."]}}